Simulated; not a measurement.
{"material": "amorphous SiO₂/largely crystalline HfO₂ with an oxide layer of 50% Be and 50% Nb", "family": "dipole layers between amorphous silica and largely crystalline hafnia", "design": {"dopant": "Nb", "codopant": "Be", "share": 50}, "added_cations_1e14_per_cm2": {"Be": 3.63, "Nb": 3.63}, "method": "Learned potentials made this structure. NEP89 quenched the two films, and PET-MAD relaxed them, and then, with every mass set to 25 u, melted the middle of the stack at 5000 K, held it at 3200 K for 4.5 ps, cooled it to 1400 K in 9 ps and then to 100 K, and relaxed it. r²SCAN at 500 eV (PAW, Γ point, dipole correction) then relaxed it for up to 12 steps, towards 0.12 eV/Å. Atoms tagged 0 stayed where the potentials put them, and those tagged 2 moved as one body. The undoped stacks' and crystalline oxides' values were calculated beforehand in the DFT code, with the same PAW files. A threshold shift is the vacuum step of a blank, which is the same stack with a layer of HfO₂, less this stack's.", "check_against_measurements": "This method missed its check: for six elements, differences between mean shifts were 0.32 V off, where 0.25 was allowed and predicting no change gives 0.44. That supports a large change's direction, and not its size. The other quantities are unchecked. No measured shift was compared for Be. No measured shift was compared for Nb.", "limits": "There is no silicon channel, gate metal or fixed charge, and the layer was put at the interface by hand. The potentials have no explicit long-range electrostatics. PET-MAD's energies favour large dipoles more than r²SCAN's do, so it probably exaggerates differences between layers. The slab's free faces can set its gap. The melt's height is fixed by an assumed volume for each oxide, which the added thickness mostly repeats.", "note": "This is one small glass. Its step scatters from glass to glass by 0.6 to 1.2 V, depending on the layer, so only the mean of many is a prediction. A state's shares are as the DFT code divides it among the atoms, and another division would give other shares.", "zero_of_the_shifts": "The blank only adds HfO₂ to HfO₂, which should shift nothing, yet its vacuum step lies 0.26 ± 0.05 V from that of the stack with no layer, for an unknown cause. So the zero of these shifts is unsure by about that much, and those from the blank were mostly more negative than the measured ones. This layer's mean shift is negative from the blank and positive from the stack with no layer, so the calculation doesn't show which way it moves a threshold.", "threshold_shift_of_all_cells_V": {"mean": -0.103, "standard_error": 0.074, "cells": 126, "mean_from_the_stack_with_no_layer": 0.166}, "r2SCAN": {"vacuum_step_hafnia_less_silica_eV": -1.889, "slab_gap_eV": 2.935, "highest_filled_state_shares": {"Si": 0.03, "O": 0.94, "Hf": 0.0, "Be": 0.02, "Nb": 0.01}, "lowest_empty_state_shares": {"Si": 0.0, "O": 0.31, "Hf": 0.06, "Be": 0.0, "Nb": 0.62}, "threshold_shift_V": 0.928, "largest_force_left_eV_per_angstrom": 0.42, "dopants": {"Be": {"effective_coordination_number": 3.34, "oxygen_bond_angstrom": 1.593, "share_of_its_oxygens_on_Si": 0.33, "share_of_its_oxygens_on_Hf": 0.33}, "Nb": {"effective_coordination_number": 4.82, "oxygen_bond_angstrom": 1.92, "share_of_its_oxygens_on_Si": 0.25, "share_of_its_oxygens_on_Hf": 0.55}}, "Si_O_Si_bridges": 42, "oxygens_on_one_Si": 12, "O_O_bonds": 0}, "structure_from_the_learned_potentials": {"cell_angstrom": [10.5, 10.5, 29.0], "elements": "Si O Si O O Si Si O Si O O O O Si O Si O O O O Si O Si O O Si Si Si O O O O Si O O Si O O O Si O O O Si O Si O O O O O O O Si Si O O O O O O O Si Si Si O Si O O Si O O Hf Hf Hf Hf Hf O O O Hf Hf O Hf Hf O O O O O O Hf O O O O O O Hf Hf O Hf O O O O O O Hf O O O Hf O Hf O Hf Hf O O O O O Hf O Hf O O O O O Hf Hf O Hf Hf O O O O O O O O O O O O Be O Nb Be O Nb Be O O O Be Nb O O O O Nb O", "tags": "1111001010010000000001011110000101010010101000101011001100011111111100112221222221112211211212121111121211121212221211212212121212211221211121221111111111111111111111", "positions_angstrom": [[7.213, 4.799, 9.231], [4.13, 3.5, 11.876], [0.635, 2.793, 12.65], [2.689, 2.116, 14.463], [0.617, 8.298, 5.895], [5.634, 7.336, 8.576], [5.532, 4.326, 11.636], [6.863, 6.361, 9.025], [3.519, 0.794, 14.028], [8.092, 10.269, 7.972], [0.619, 5.64, 6.031], [4.731, 7.974, 9.757], [3.835, 1.949, 5.405], [0.667, 4.243, 6.861], [4.625, 6.351, 7.75], [8.202, 0.136, 6.377], [4.425, 3.103, 7.646], [7.179, 9.641, 5.565], [0.771, 4.534, 8.459], [8.822, 2.155, 8.606], [4.677, 1.736, 8.485], [6.097, 4.027, 10.127], [8.435, 2.931, 7.239], [2.181, 8.802, 9.936], [6.557, 4.114, 12.817], [4.328, 6.744, 12.73], [3.428, 2.092, 11.429], [1.352, 7.004, 6.491], [7.817, 1.752, 6.254], [5.42, 7.312, 5.404], [9.778, 3.491, 6.539], [9.861, 8.641, 9.965], [3.579, 0.453, 6.048], [9.117, 6.048, 12.39], [2.006, 3.444, 6.428], [3.249, 7.654, 10.344], [9.753, 10.49, 5.897], [1.272, 7.04, 8.124], [3.301, 7.71, 11.957], [5.799, 8.831, 5.97], [3.994, 0.967, 12.476], [2.869, 7.014, 5.942], [1.837, 2.276, 11.654], [7.788, 0.97, 9.02], [6.238, 1.427, 8.809], [0.658, 9.84, 6.393], [8.588, 4.79, 10.034], [2.009, 0.063, 5.838], [0.359, 5.888, 10.577], [0.725, 9.852, 8.002], [8.126, 0.357, 10.479], [9.161, 9.383, 12.396], [3.978, 0.544, 7.626], [3.627, 3.347, 6.251], [1.696, 8.857, 14.786], [0.332, 0.194, 10.549], [5.976, 8.555, 7.563], [4.214, 4.76, 5.652], [7.401, 4.099, 7.762], [2.397, 8.134, 16.03], [2.706, 9.898, 14.084], [3.864, 1.774, 9.903], [9.627, 5.028, 11.228], [1.286, 5.862, 9.269], [9.402, 9.945, 10.915], [5.078, 5.885, 11.596], [0.761, 9.443, 9.545], [0.384, 9.808, 15.186], [4.566, 9.791, 5.487], [4.319, 6.324, 6.147], [10.497, 1.678, 13.611], [2.765, 6.158, 9.874], [6.896, 4.436, 22.065], [9.484, 2.683, 23.163], [4.233, 9.685, 23.156], [2.632, 4.436, 18.158], [9.486, 9.682, 23.161], [8.337, 0.936, 23.589], [5.487, 6.184, 21.58], [2.765, 6.185, 21.776], [1.65, 4.436, 22.067], [5.178, 6.228, 19.422], [4.105, 4.405, 19.64], [10.435, 2.641, 19.444], [9.483, 6.181, 23.163], [5.527, 4.438, 23.54], [4.174, 8.072, 19.438], [1.38, 4.443, 19.885], [0.277, 7.938, 23.529], [1.275, 4.07, 13.48], [6.293, 3.368, 17.724], [1.65, 7.936, 22.06], [1.584, 9.761, 18.02], [8.335, 4.436, 23.591], [6.644, 7.865, 19.993], [0.276, 4.431, 23.537], [9.382, 4.449, 19.728], [1.385, 0.906, 19.961], [2.656, 7.826, 17.97], [2.712, 0.972, 18.33], [3.951, 2.567, 17.694], [6.899, 7.931, 22.061], [6.37, 0.803, 16.823], [2.762, 2.688, 21.779], [4.087, 0.979, 19.788], [6.638, 1.083, 19.749], [6.712, 6.354, 18.045], [0.238, 2.678, 21.581], [5.271, 2.715, 19.439], [8.017, 6.182, 21.769], [9.311, 7.919, 19.878], [5.484, 2.694, 21.58], [6.9, 0.936, 22.061], [2.762, 9.686, 21.768], [0.173, 9.637, 19.462], [5.526, 0.937, 23.528], [9.627, 7.699, 13.277], [5.345, 9.805, 19.412], [8.336, 7.928, 23.589], [9.44, 0.772, 19.42], [8.012, 2.687, 21.775], [3.086, 7.939, 23.586], [7.057, 9.497, 18.26], [4.233, 2.687, 23.166], [0.999, 7.765, 13.806], [1.647, 0.935, 22.062], [1.394, 7.902, 19.853], [3.086, 0.934, 23.587], [8.857, 2.744, 17.983], [0.235, 9.687, 21.576], [5.527, 7.936, 23.532], [7.921, 4.543, 18.326], [8.164, 0.789, 17.792], [3.086, 4.439, 23.596], [4.235, 6.186, 23.165], [0.087, 6.145, 19.484], [5.486, 9.681, 21.573], [2.378, 4.458, 16.124], [7.147, 3.046, 15.239], [6.667, 4.462, 19.929], [0.242, 6.181, 21.582], [4.191, 10.057, 17.66], [0.276, 0.931, 23.535], [8.009, 9.683, 21.779], [3.604, 5.814, 13.827], [4.786, 3.6, 14.814], [6.457, 5.646, 15.167], [9.205, 0.678, 16.064], [5.204, 10.146, 16.362], [1.399, 6.171, 17.981], [2.888, 4.108, 14.452], [6.389, 4.218, 14.327], [5.485, 7.706, 13.388], [7.986, 7.832, 18.541], [10.184, 0.806, 14.772], [3.886, 6.138, 17.849], [8.35, 7.871, 14.777], [10.013, 3.552, 11.748], [9.88, 9.808, 16.338], [6.504, 7.438, 14.922], [9.126, 6.26, 17.941], [4.721, 0.712, 15.152], [5.752, 8.645, 16.069], [1.388, 2.616, 18.052], [5.687, 2.457, 16.074], [9.43, 9.201, 17.688]]}, "structure_after_r2SCAN": {"cell_angstrom": [10.5, 10.5, 29.0], "elements": "Si O Si O O Si Si O Si O O O O Si O Si O O O O Si O Si O O Si Si Si O O O O Si O O Si O O O Si O O O Si O Si O O O O O O O Si Si O O O O O O O Si Si Si O Si O O Si O O Hf Hf Hf Hf Hf O O O Hf Hf O Hf Hf O O O O O O Hf O O O O O O Hf Hf O Hf O O O O O O Hf O O O Hf O Hf O Hf Hf O O O O O Hf O Hf O O O O O Hf Hf O Hf Hf O O O O O O O O O O O O Be O Nb Be O Nb Be O O O Be Nb O O O O Nb O", "tags": "1111001010010000000001011110000101010010101000101011001100011111111100112221222221112211211212121111121211121212221211212212121212211221211121221111111111111111111111", "positions_angstrom": [[7.249, 4.806, 9.234], [4.222, 3.574, 11.924], [0.786, 2.875, 12.686], [2.942, 2.14, 14.482], [0.617, 8.298, 5.895], [5.634, 7.336, 8.576], [5.644, 4.368, 11.645], [6.863, 6.361, 9.025], [3.8, 0.846, 14.021], [8.092, 10.269, 7.972], [0.619, 5.64, 6.031], [4.736, 7.99, 9.749], [3.835, 1.949, 5.405], [0.667, 4.243, 6.861], [4.625, 6.351, 7.75], [8.202, 0.136, 6.377], [4.425, 3.103, 7.646], [7.179, 9.641, 5.565], [0.771, 4.534, 8.459], [8.822, 2.155, 8.606], [4.677, 1.736, 8.485], [6.151, 4.015, 10.135], [8.435, 2.931, 7.239], [2.173, 8.786, 9.967], [6.696, 4.155, 12.804], [4.502, 6.81, 12.709], [3.554, 2.15, 11.454], [1.352, 7.004, 6.491], [7.817, 1.752, 6.254], [5.42, 7.312, 5.404], [9.778, 3.491, 6.539], [9.869, 8.654, 9.972], [3.579, 0.453, 6.048], [9.225, 6.086, 12.426], [2.006, 3.444, 6.428], [3.267, 7.652, 10.35], [9.753, 10.49, 5.897], [1.272, 7.04, 8.124], [3.396, 7.709, 11.963], [5.799, 8.831, 5.97], [4.224, 1.049, 12.461], [2.869, 7.014, 5.942], [1.966, 2.29, 11.706], [7.788, 0.97, 9.02], [6.238, 1.427, 8.809], [0.658, 9.84, 6.393], [8.614, 4.809, 10.072], [2.009, 0.063, 5.838], [0.382, 5.944, 10.56], [0.725, 9.852, 8.002], [8.14, 0.354, 10.48], [9.27, 9.414, 12.415], [3.978, 0.544, 7.626], [3.627, 3.347, 6.251], [1.966, 8.984, 14.815], [0.356, 0.214, 10.534], [5.976, 8.555, 7.563], [4.214, 4.76, 5.652], [7.401, 4.099, 7.762], [2.721, 8.28, 16.045], [3.022, 9.934, 14.053], [3.905, 1.82, 9.918], [9.684, 5.069, 11.241], [1.308, 5.864, 9.257], [9.43, 9.966, 10.916], [5.241, 5.942, 11.576], [0.77, 9.447, 9.543], [0.763, 10.028, 15.275], [4.566, 9.791, 5.487], [4.319, 6.324, 6.147], [10.649, 1.793, 13.672], [2.788, 6.152, 9.881], [7.42, 4.632, 22.053], [10.007, 2.879, 23.151], [4.757, 9.881, 23.144], [3.141, 4.68, 18.122], [10.01, 9.878, 23.149], [8.86, 1.132, 23.577], [6.011, 6.38, 21.568], [3.289, 6.381, 21.764], [2.173, 4.632, 22.055], [5.714, 6.426, 19.388], [4.647, 4.584, 19.572], [11.018, 2.832, 19.42], [10.006, 6.378, 23.151], [6.051, 4.635, 23.528], [4.699, 8.252, 19.451], [1.907, 4.636, 19.87], [0.801, 8.134, 23.517], [1.486, 4.119, 13.521], [7.064, 3.16, 17.8], [2.174, 8.132, 22.048], [2.1, 9.985, 18.035], [8.859, 4.632, 23.579], [7.155, 8.072, 19.963], [0.8, 4.627, 23.525], [9.901, 4.634, 19.793], [1.894, 1.107, 19.956], [3.164, 8.052, 17.962], [3.24, 1.145, 18.34], [4.569, 2.742, 17.634], [7.422, 8.127, 22.049], [6.766, 0.827, 16.717], [3.286, 2.884, 21.768], [4.638, 1.161, 19.768], [7.182, 1.259, 19.784], [7.256, 6.522, 18.031], [0.762, 2.874, 21.569], [5.802, 2.897, 19.452], [8.541, 6.378, 21.757], [9.797, 8.092, 19.929], [6.008, 2.89, 21.568], [7.424, 1.132, 22.05], [3.286, 9.882, 21.756], [0.65, 9.829, 19.434], [6.05, 1.133, 23.516], [9.821, 7.743, 13.265], [5.906, 9.942, 19.389], [8.86, 8.125, 23.577], [9.946, 0.977, 19.282], [8.536, 2.883, 21.763], [3.61, 8.135, 23.574], [7.678, 9.735, 18.276], [4.757, 2.883, 23.154], [1.163, 7.911, 13.894], [2.171, 1.131, 22.05], [1.903, 8.105, 19.834], [3.61, 1.13, 23.575], [9.588, 3.054, 17.912], [0.759, 9.883, 21.564], [6.051, 8.132, 23.52], [8.502, 4.721, 18.362], [8.456, 1.301, 17.841], [3.61, 4.635, 23.585], [4.759, 6.382, 23.153], [0.611, 6.339, 19.484], [6.009, 9.877, 21.561], [2.739, 4.561, 16.123], [7.416, 3.154, 15.228], [7.179, 4.628, 19.899], [0.766, 6.377, 21.57], [4.663, 10.163, 17.683], [0.8, 1.127, 23.523], [8.533, 9.879, 21.767], [3.83, 5.839, 13.808], [5.038, 3.594, 14.829], [6.598, 5.695, 15.174], [9.566, 0.834, 16.211], [5.603, 10.206, 16.333], [1.934, 6.365, 17.991], [3.14, 4.14, 14.432], [6.569, 4.271, 14.322], [5.639, 7.78, 13.39], [8.552, 8.03, 18.519], [10.485, 0.942, 14.872], [4.416, 6.354, 17.813], [8.555, 7.865, 14.753], [10.169, 3.624, 11.768], [10.284, 9.995, 16.453], [6.702, 7.474, 14.903], [9.677, 6.401, 17.975], [5.036, 0.774, 15.124], [6.057, 8.683, 16.112], [2.009, 2.805, 18.072], [5.991, 2.475, 16.07], [10.082, 9.13, 17.688]]}, "run_times": ["melt and quench of 2 cells with the learned potential PET-MAD, 64 runs (166 atoms): 3,505 to 8,430 s each on 4 vCPUs (AMD EPYC).", "r²SCAN relaxation, 128 runs (166 atoms): 115 to 928 s each on 16 vCPUs (AMD EPYC, Intel Xeon).", "HSE06 single point, 4 runs (166 atoms): 408 to 660 s each on 16 vCPUs (AMD EPYC, Intel Xeon)."]}